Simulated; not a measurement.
{"formula": "NiCuSb2", "space_group": "P-3m1", "property": "relaxed structure and formation energy", "method": {"name": "r²SCAN", "program": "dft", "known_error": "On compounds other than oxides and halides in our tests, it missed measured formation enthalpies by 0.06 eV per atom and volumes by 1.6% on average. Its competing phases and elements may have used one too. Put on one zero, their energies agreed within 0.13 meV per atom in nine of ten, but about one magnetic run in fifty ended in another state."}, "notes": ["A learned potential took the relaxation's first steps, and DFT finished it. No distortion of lower symmetry was looked for, except any that an order of spins or orbitals brings, so the crystal may be unstable against one.", "The values with spin–orbit coupling rest on a further run, with no atom moved. All the others leave it out.", "The hull is built from a list of measured and predicted phases of these elements, in the same method. Most of those were relaxed by a learned potential and then loosely by DFT, which in a few left the potential's cell as it was.", "In our tests the cohesive energies of 22 transition metals missed by 0.4 eV per atom on average, and a compound carries its elements' errors in proportion.", "The states at the Fermi level are averaged over about 0.1 eV.", "The formation energy is relative to ferromagnetic fcc Ni, fcc Cu and rhombohedral Sb.", "Our list of phases has no other structure of this formula, so none was compared."], "values": {"formation_energy_eV_per_atom": -0.131, "energy_above_hull_meV_per_atom": 14, "cohesive_energy_eV_per_atom": 3.54, "band_gap_eV": 0.0, "states_at_fermi_level_per_eV_per_atom": 0.35, "unenhanced_sommerfeld_coefficient_mJ_per_K2_per_mol_of_atoms": 0.83, "density_g_per_cm3": 8.31, "volume_Å3_per_atom": 18.27, "magnetic_order": "none", "formation_energy_with_spin_orbit_eV_per_atom": -0.127, "band_gap_with_spin_orbit_eV": 0.0, "states_at_fermi_level_with_spin_orbit_per_eV_per_atom": 0.35, "dimensions_of_bonding": 3, "is_polar": false, "nearest_neighbours_Å": {"Ni–Cu": 2.55, "Ni–Sb": 2.61}, "neighbours": {"Ni": "2 Cu at 2.55 Å and 6 Sb at 2.61 Å", "Cu": "2 Ni at 2.55 Å and 6 Sb at 2.73 Å", "Sb": "3 Ni at 2.61 Å and 3 Cu at 2.73 Å"}, "shortest_distances_of_other_pairs_Å": {"Sb–Sb": 3.29}, "lowest_mixture_of_other_formulas": [{"formula": "NiSb2", "space_group": "Pnnm", "share_of_atoms": 0.75, "formation_energy_eV_per_atom": -0.193, "structure_is_from": "the Materials Project"}, {"formula": "Cu", "share_of_atoms": 0.25}], "energy_above_that_mixture_meV_per_atom": 14}, "measured": ["Measured at an unlisted temperature: a = 4.051 Å and c = 5.138 Å (Doklady Akademii Nauk 335, 709, 1994; COD 9014572). The relaxed volume is 0.1% larger. In the measured cell, the relaxed fractional coordinates put every atom within 0.03 Å of its measured place.", "Measured: volume 18.26 Å³/atom (diffraction)."], "structure": {"cell": {"a": 4.064, "c": 5.109}, "sites": [["Ni", "1a", 0, 0, 0], ["Cu", "1b", 0, 0, 0.5], ["Sb", "2d", "1/3", "2/3", 0.2255]], "relaxed_in": "r²SCAN", "before_relaxation": {"source": "a measured one from the Crystallography Open Database", "space_group": "P-3m1", "cell": {"a": 4.051, "c": 5.138}, "sites": [["Ni", "1a", 0, 0, 0], ["Cu", "1b", 0, 0, 0.5], ["Sb", "2d", "1/3", "2/3", 0.2297]]}}, "notes_on_the_results": {"notes": ["The relaxed crystal is itself among the listed phases, one from the Materials Project, and the Materials Project or the COD lists a sample in its space group.", "No lower state came from starting with parallel or opposed spins."]}, "run_times": {"relaxation_and_ground_state": ["r²SCAN single point, 8 runs: from 6 s (4 atoms, 525 k-points, light settings) to 15 s (8 atoms, 243 k-points, spin-polarised, light settings) on 4 vCPUs (AMD EPYC), summing to 64 s.", "r²SCAN single point, 2 runs (8 atoms, 288 k-points, spin-polarised, light settings): 9 to 10 s each on 16 vCPUs (AMD EPYC).", "r²SCAN relaxation (4 atoms, 486 k-points, 5 steps): 11 s on 4 vCPUs (AMD EPYC).", "r²SCAN relaxation (4 atoms, 3,328 k-points, 6 steps): 12 s on 16 vCPUs (AMD EPYC).", "r²SCAN single point with band energies (4 atoms, 800 k-points, bands at 359 k-points): 14 s on 4 vCPUs (AMD EPYC).", "r²SCAN single point with density of states (4 atoms, 2,112 k-points): 12 s on 4 vCPUs (AMD EPYC).", "r²SCAN+SOC single point with density of states (4 atoms, 2,112 k-points): 13 s on 16 vCPUs (AMD EPYC).", "Together these used 18 vCPU-minutes."]}}